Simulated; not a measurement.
{"formula": "Ti", "space_group": "P6_3/mmc", "property": "the elastic constants, and the bulk, shear and Young's moduli, in HSE06", "method": {"name": "small strains in HSE06, starting from the crystal as relaxed in HSE06", "program": "dft", "run_in": "HSE06", "as_run": ["The DFT code strained the relaxed crystal in HSE06. Its stresses are corrected for a coarse k-mesh by runs of r²SCAN. r²SCAN has next to no gap there, so that correction is rough."], "in_general": "The crystal is relaxed in HSE06, with D3 dispersion if its ground state is in HSE06+D3 or has layers, chains or molecules, and strained slightly along each independent direction, in its magnetic order. Each cell's atoms are relaxed on a coarse k-mesh, and r²SCAN's change of stress on a fine one corrects for that, except in magnetic, correlated or nearly gapless insulators. The moduli are Hill's means at 0 K. The DFT code relaxes the crystal and each strained cell's atoms, and gives the stresses. Our own scripts combine them and fit the constants."}, "caution": "Some of these results are doubtful; see the notes after them.", "values": {"bulk_modulus_in_HSE06_in_GPa": 127, "shear_modulus_in_HSE06_in_GPa": 73, "Young's_modulus_in_HSE06_in_GPa": 185}, "structure": {"cell": {"a": 2.927, "c": 4.632}, "sites": [["Ti", "2c", "1/3", "2/3", 0.25]], "relaxed_in": "HSE06", "starting_structure": "a measured one from the Crystallography Open Database"}, "notes_on_the_results": {"notes": ["The DFT code strained the relaxed crystal in HSE06. Its stresses are corrected for a coarse k-mesh by runs of r²SCAN. r²SCAN has next to no gap there, so that correction is rough.", "Elastic constants in GPa (atoms relaxed under strains of about 2%, x along a and y in the plane of a and b): C₁₁ = 225, C₁₂ = 83.9, C₁₃ = 75.1, C₃₃ = 229, C₄₄ = 74.0.", "A polycrystal, by Hill's mean: bulk modulus 127 GPa, shear modulus 73.3 GPa, Young's modulus 185 GPa, Poisson's ratio 0.26.", "With 2,250 k-points on the coarse mesh in place of 1,521, the bulk and shear moduli are 128 and 73.1 GPa, and single strains' stiffnesses move by up to 2%.", "Held at the hybrid's lattice and not its own, and with its atoms relaxed, r²SCAN gives a bulk modulus of 120 GPa and a shear modulus of 54.0 GPa."], "on_the_method": {"caveats": ["With 2,250 k-points on the coarse mesh in place of 1,521, the bulk and shear moduli are 128 and 73.1 GPa, and single strains' stiffnesses move by up to 2%."]}}, "run_times": {"this_calculation": ["r²SCAN relaxation in a fixed cell for the elastic constants, 5 runs (2 atoms, 14,112 k-points): from 4 s (1 step) to 49 s (4 steps) on 16 vCPUs, summing to 94 s.", "HSE06 relaxation in a fixed cell for the elastic constants, 4 runs (2 atoms, 1,521 k-points): from 24 s (1 step) to 4.2 min (3 steps) on 16 vCPUs (AMD EPYC), summing to 8.8 min.", "r²SCAN single point for the elastic constants, 10 runs (2 atoms): from 2 s (1,521 k-points) to 6 s (14,112 k-points) on 4 vCPUs (AMD EPYC), summing to 36 s.", "r²SCAN single point for the elastic constants, 2 runs (2 atoms, 14,112 k-points): 8 to 9 s each on 16 vCPUs (AMD EPYC).", "HSE06 single point for the elastic constants, 4 runs (2 atoms, 2,250 k-points): 42 s to 2.5 min each on 16 vCPUs (AMD EPYC), summing to 6.5 min.", "Together these used 4.6 vCPU-hours."]}}